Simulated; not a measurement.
{"formula": "Pd3Sn2Sb", "space_group": "Cmcm", "property": "Mössbauer parameters", "of": {"nucleus": "121Sb"}, "method": {"name": "r²SCAN", "program": "dft", "known_error": "In our tests its isomer shifts missed 16 measured ones by 0.5 mm/s on average, and its quadrupole couplings missed 83 measured ones of various elements, three of them Sb's, by 10% in the median."}, "notes": ["The parameters are for atoms at rest. Velocities are for the γ ray of 37.13 keV. The coupling is eQVzz, for the ground level's tabulated quadrupole moment Q of −543 mb (Stone, IAEA, INDC(NDS)-0833, 2021).", "The isomer shift is against InSb, from the density at the nucleus by a straight line that is fitted to the measured shifts of 16 sites. In our tests that line put InSb itself at +0.47 mm/s, and not at zero. How well it ranks similar crystals hasn't been tested.", "Spin–orbit coupling is left out, which can move the gradients at and beside Sn and Sb. In our tests it moved some heavy elements' by next to nothing, and Bi's in Bi₂Se₃ by over half."], "caution": "Some of these results are doubtful; see the notes after them.", "values": {"sites": {"Sb": {"isomer_shift_mm_per_s": 0.11, "quadrupole_coupling_mm_per_s": -1.21, "Vzz_1e21_V_per_m2": 2.76, "asymmetry": 0.29, "Vzz_axis": "along c"}}}, "structure": {"cell": {"a": 12.234, "b": 7.015, "c": 5.659}, "sites": [["Pd", "4a", 0, 0, 0], ["Pd", "8e", 0.3357, 0, 0], ["Sn", "8g", 0.1693, 0.1632, 0.25], ["Sb", "4c", 0, 0.6717, 0.25]], "relaxed_in": "r²SCAN", "starting_structure": "a calculated one from the Alexandria database"}, "ground_state": {"method": "r²SCAN", "program": "dft", "energy_above_hull_meV_per_atom": 4, "magnetic_order": "none"}, "notes_on_the_results": {"notes": ["At Sb, a coarser mesh of k-points changes the quadrupole coupling by 0.18 mm/s.", "By Löwdin's projections, Sb's valence shell holds 1.65 s and 3.30 p electrons, of which the p orbital along the axis of Vzz holds 1.10 electrons, and the two across it 1.10 each on average. These counts move charge from anions to cations, so they compare only between sites with like neighbours, and to about 0.03 electron. In our tests an imbalance of under 0.2 electron followed the gradient poorly. In a few test crystals an s electron was worth about −19 mm/s of shift, and a p electron +1."]}, "run_times": {"this_property": ["r²SCAN single point with electric field gradients (12 atoms, 891 k-points): 24 s on 16 vCPUs (AMD EPYC).", "r²SCAN single point with electric field gradients (12 atoms, 360 k-points): 31 s on 4 vCPUs (AMD EPYC).", "r²SCAN single point (12 atoms, 360 k-points): 71 s on 4 vCPUs (AMD EPYC).", "Together these used 13 vCPU-minutes."]}}